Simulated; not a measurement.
{"formula": "RbReH2Cl8", "space_group": "P-1", "property": "band gap", "method": {"name": "HSE06, without phonons or spin–orbit coupling", "program": "dft", "known_error": "In our one test on a magnet of a 4d or 5d metal HSE06's gap was about 2 eV wider than the measured one, and in 44 magnetic insulators of 3d metals it missed by 0.7 eV on average."}, "notes": ["Spin–orbit coupling, which is left out, may change this gap.", "Coordinates of k are in the reciprocal axes of the conventional cell.", "The remaining notes are on the crystal's structure and ground state.", "The magnetic orders were compared without spin–orbit coupling, which is strong on Re, and can change which is lowest.", "r²SCAN+rVV10 can choose the wrong magnetic order, or give one to a crystal that really has none."], "caution": "The crystal's structure or ground state is in some doubt; see the notes after the results.", "values": {"band_gap_eV": 0.96, "gap_type": "direct", "valence_top_at": "zone-boundary point k = (0, 0, 0.5)", "conduction_bottom_at": "zone-boundary point k = (0, 0, 0.5)", "least_direct_gap_eV": 0.96, "band_gap_with_spin_orbit_eV": null}, "structure": {"cell": {"a": 6.012, "b": 6.017, "c": 8.885, "alpha": 76.97, "beta": 77.71, "gamma": 78}, "sites": [["Rb", "1a", 0, 0, 0], ["Re", "1b", 0, 0, 0.5], ["H", "2i", 0.4733, 0.7069, 0.2711], ["Cl", "2i", 0.0812, 0.2547, 0.6309], ["Cl", "2i", 0.1662, 0.2126, 0.2629], ["Cl", "2i", 0.3538, 0.7709, 0.5243], ["Cl", "2i", 0.5319, 0.6897, 0.1238]], "relaxed_in": "r²SCAN+rVV10", "starting_structure": "a calculated one from the Alexandria database"}, "ground_state": {"method": "r²SCAN+rVV10", "program": "dft", "energy_above_hull_meV_per_atom": 30, "band_gap_eV": 0.12, "band_gap_with_spin_orbit_eV": 0.11, "magnetic_order": "ferromagnetic", "kind_of_order_is_decided_in_this_method": false}, "notes_on_the_results": {"notes": ["Both edges belong to the majority spin.", "The conduction bands are as low at Γ, to within 0.01 eV.", "HSE06 with spin–orbit coupling isn't set up here for magnets. The change that the coupling makes in r²SCAN+rVV10 would leave a gap of 0.95 eV, but what it does to this partly filled shell there needn't hold in HSE06.", "The remaining notes are on the crystal's structure and ground state.", "The magnetic order is undecided, since the lowest states are too close to rank with confidence."]}, "run_times": {"this_property": ["HSE06 single point with band energies, 3 runs (12 atoms, 32 k-points, spin-polarised): from 41 s (bands at 7 k-points) to 66 s (bands at 8 k-points) on 16 vCPUs (Intel Xeon), summing to 2.6 min.", "PBEsol+U single point, 5 runs (12 atoms, 12 k-points, spin-polarised): 6 to 9 s each on 4 vCPUs, summing to 37 s.", "PBEsol+U search for the lowest filling of the orbitals (12 atoms, 12 k-points, spin-polarised, light settings): 37 s on 4 vCPUs (AMD EPYC).", "Together these used 46 vCPU-minutes."]}}